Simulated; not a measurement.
{"formula": "RbZnPuF6", "space_group": "Imma", "property": "orbital make-up of the electronic states", "method": {"name": "r²SCAN+U (U = 1 eV on Pu), with Löwdin's projections of the states", "program": "dft", "known_error": "We haven't tested it with a U on an f shell, and without a U another choice of orbitals often changes a share by 10 to 60% of itself, and typically moves a centre by 0.1 eV, or by 0.3 for an early metal's d and 0.7 for a metal's p."}, "notes": ["The DFT code projects the states on free atoms' orbitals, made orthogonal by Löwdin's method, and our own script averages over energy, so counts and shares are approximate.", "A shell's centre is the mean energy of the middle 80% of its filled states, over all its element's atoms, and its marks are the means around their 10% and 90% points. Its count includes its share of the bonds, so a formally empty shell has one too.", "What a shell has below the lowest energy that is counted, as in the 2s bands of N, O and F, is left out, so its count can be short.", "In our tests against measurement (in arXiv:1505.05245 and arXiv:2007.11150), r²SCAN put the d states of Zn and Cd 1.6 to 3.2 eV too high.", "Energies are from the valence-band top, and states are counted down to −12 eV, or −17 for Rb 4p and Zn 3d. A shell may have gaps between its marks, so its centre is a mean and needn't be a level. Weight in a distant band can pull a mark far out, and the centre too.", "The U lowers the filled states of the shell that it acts on and raises the empty ones, so these figures depend on its size.", "In reality the 5f states of Pu are much changed by spin–orbit coupling and by correlation, which are left out, so their figures are only a rough guide.", "The shares of the highest filled and the lowest empty state are means over any states that are degenerate with them. Those within 0.3 eV can differ, since a flatter band nearby can outweigh that state.", "The rest of the states lies in shells that aren't named, such as most elements' outer s, or in no orbital, as between the atoms. Most metals' empty p shells aren't projected on, so their neighbours' counts and shares take in part of that weight.", "The d shell of Pu is wide enough to take in part of the neighbours' states, so its weight in the filled states can be too high.", "These states are calculated without spin–orbit coupling, which would split Rb 4p.", "The remaining notes are on the crystal's structure and ground state.", "With spin–orbit coupling a gap in r²SCAN+U is usually too narrow, so it needn't be nearer the real one than the gap without.", "r²SCAN+U can choose the wrong magnetic order, or give one to a crystal that really has none."], "caution": "The crystal's structure or ground state is in some doubt; see the notes after the results.", "values": {"filled_shells": {"Rb 4p": {"electrons_per_atom": 6.0, "centre_eV": -10.2, "lower_mark_eV": -10.3, "upper_mark_eV": -10.1}, "Zn 3d": {"electrons_per_atom": 10.0, "centre_eV": -5.38, "lower_mark_eV": -6.8, "upper_mark_eV": -3.2}, "Pu 6d": {"electrons_per_atom": 0.9, "centre_eV": -5.79, "lower_mark_eV": -7.4, "upper_mark_eV": -4.1}, "Pu 5f": {"electrons_per_atom": 5.2, "centre_eV": -0.46, "lower_mark_eV": -2.5, "upper_mark_eV": 0.0}, "F 2p": {"electrons_per_atom": 5.6, "centre_eV": -4.96, "lower_mark_eV": -6.8, "upper_mark_eV": -3.5}}, "shares_within_0.3_eV_of_the_valence_band_top_percent": {"Pu 5f": 96, "F 2p": 3, "the rest": 1}, "shares_within_0.3_eV_of_the_conduction_band_bottom_percent": {"Pu 5f": 93, "F 2p": 4, "the rest": 2}, "shares_of_the_highest_filled_state_percent": {"Pu 5f": 97, "F 2p": 2, "the rest": 1}, "shares_of_the_lowest_empty_state_percent": {"Pu 5f": 95, "F 2p": 3, "the rest": 2}, "other_spins_edge_below_the_valence_band_top_eV": 2.3, "other_spins_edge_above_the_conduction_band_bottom_eV": 0.91, "top_and_bottom_have_opposite_spins": false}, "structure": {"cell": {"a": 7.353, "b": 7.805, "c": 10.229}, "sites": [["Rb", "4e", 0, 0.25, 0.5822], ["Zn", "4c", 0.25, 0.25, 0.25], ["Pu", "4a", 0, 0, 0], ["F", "4e", 0, 0.25, 0.1599], ["F", "4e", 0, 0.25, 0.8783], ["F", "16j", 0.2254, 0.0639, 0.3842]], "relaxed_in": "r²SCAN+U (U = 1 eV on Pu)", "starting_structure": "a calculated one from the Alexandria database"}, "ground_state": {"method": "r²SCAN+U", "program": "dft", "energy_above_hull_meV_per_atom": 85, "magnetic_order": "ferromagnetic", "kind_of_order_is_decided_in_this_method": false}, "notes_on_the_results": {"notes": ["The highest energy at which Rb 4p holds most of the states is −10.02 eV, and the next band begins 1.95 eV above that.", "The remaining notes are on the crystal's structure and ground state.", "The ground state's moments on plutonium are the spins alone, without the orbital moments that spin–orbit coupling brings. The real moments on plutonium, and their order, may be quite different, or they may vanish.", "The magnetic order is undecided, since the lowest states are too close to rank with confidence.", "The electrons with a U may settle in several states, and this is the lowest that a search found in this cell."]}, "run_times": {"this_property": ["r²SCAN+U single point with density of states (18 atoms, 5×5×5 k-mesh, 10×10×10 k-mesh for the density of states, spin-polarised): 1.7 min on 16 vCPUs (Intel Xeon)."]}}